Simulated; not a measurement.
{"formula": "K3Os(SO2)(CN)4·H2O", "space_group": "P-1", "property": "surface energy and band edges", "of": {"face": "(1 0 0)", "termination": "half a plane of K, with H at 0.30 Å beneath it as cut"}, "method": {"name": "r²SCAN+rVV10 on a slab, with HSE06 for the band edges that are marked so", "program": "dft", "known_error": "In our tests on ten faces, ionisation energies were on average 0.4 eV off in HSE06 and 0.8 in r²SCAN, and up to 1.1 and 1.7 too low (MgO), and seven faces' affinities 0.3 and 0.4 eV off on average, and up to 0.9 and 1.2; the surface energy is untested."}, "notes": ["The cut leaves half of one plane on each side, and a face that ends in a whole plane can have very different values.", "The slab is bare and stoichiometric. A learned potential (PET-OMat) chose its cut and starting positions, from which r²SCAN+rVV10 relaxed it, with its middle held. A reconstruction may have been missed.", "The values leave out spin–orbit coupling.", "The remaining notes are on the crystal's structure and ground state.", "The gap in r²SCAN+rVV10 is typically 20 to 30% too narrow, by our tests."], "caution": "Some of these results are doubtful; see the notes after them.", "structure": {"cell": {"a": 7.863, "b": 8.732, "c": 8.913, "alpha": 84.56, "beta": 64.25, "gamma": 82.69}, "sites": [["K", "2i", -0.0001, 0.2478, 0.0831], ["K", "2i", 0.2213, 0.3813, 0.5702], ["K", "2i", 0.239, 0.8551, 0.4392], ["Os", "2i", 0.4932, 0.3411, 0.0587], ["C", "2i", 0.2888, 0.2208, 0.2342], ["C", "2i", 0.3195, 0.8476, 0.0013], ["C", "2i", 0.4159, 0.6301, 0.7637], ["C", "2i", 0.4146, 0.2834, 0.885], ["O", "2i", 0.081, 0.5349, 0.1237], ["O", "2i", 0.1706, 0.0439, 0.6894], ["O", "2i", 0.1898, 0.5912, 0.3275], ["N", "2i", 0.1576, 0.1656, 0.3378], ["N", "2i", 0.1956, 0.9459, 0.0443], ["N", "2i", 0.3602, 0.6337, 0.6611], ["N", "2i", 0.3749, 0.237, 0.7868], ["H", "2i", 0.0424, 0.0517, 0.7794], ["H", "2i", 0.2488, 0.0811, 0.7355], ["S", "2i", 0.2511, 0.5435, 0.1542]], "relaxed_in": "r²SCAN+rVV10", "starting_structure": "a measured one from the Crystallography Open Database", "slab": {"atoms": 108, "thickness_A": 21.2, "surface_cell": {"a": 8.73, "b": 8.91, "gamma": 84.6}}}, "values": {"surface_energy_J_per_m2": 0.34, "ionisation_energy_eV": 4.6, "electron_affinity_eV": 1.96, "ionisation_energy_hse06_eV": 5.14, "electron_affinity_hse06_eV": 1.69, "gap_at_face_eV": 2.64, "tensile_surface_stress_averaged_over_directions_N_per_m": 0.1, "outer_atoms_move_out_from_slab_middle_A": {"K": -0.12}}, "ground_state": {"method": "r²SCAN+rVV10", "program": "dft", "energy_above_hull_meV_per_atom": 159, "magnetic_order": "none"}, "notes_on_the_results": {"notes": ["Relaxing moves H atoms by up to 1.5 Å, so the values are of a face that has rearranged, and may no longer end as it was cut.", "The cut breaks 7.7 K–N (2.90 to 3.01 Å), 7.7 K–O (2.73 to 2.94 Å) and 5.2 K–C (3.03 to 3.14 Å) bonds per nm², besides 2.6 K–O (3.15 Å) contacts and 2.6 H···N (1.85 Å) hydrogen bonds, for the two new faces together."]}, "run_times": {"this_property": ["The learned potential PET-OMat, first guess at the structure, which DFT may not use (36 atoms): 19 s on 4 vCPUs (AMD EPYC).", "The learned potential PET-OMat, screening and relaxations of candidate slabs, 4 runs: from 2.8 min (at most 128 atoms, 1 face) to 14 min (at most 128 atoms, 14 faces) on 16 vCPUs (Intel Xeon), summing to 29 min.", "r²SCAN+rVV10 relaxation in a fixed cell, 10 runs (cell with vacuum): from 25 s (72 atoms, 6 k-points, 6 steps) to 96 s (72 atoms, 4 k-points, 8 steps) on 16 vCPUs, summing to 9.6 min.", "r²SCAN+rVV10 single point, 18 runs: from 7 s (36 atoms, 3×3×3 k-mesh) to 86 s (108 atoms, 9 k-points, cell with vacuum) on 16 vCPUs, summing to 12 min.", "r²SCAN+rVV10 single point with band energies, 7 runs: from 7 s (36 atoms, 3×3×3 k-mesh, bands at 1 k-point) to 3.4 min (108 atoms, 9 k-points, bands at 20 k-points, cell with vacuum) on 16 vCPUs, summing to 11 min.", "HSE06 single point with band energies (36 atoms, 3×3×3 k-mesh, bands at 3 k-points): 40 s on 32 vCPUs (Intel Xeon).", "HSE06 single point, 5 runs (72 atoms, 4 k-points, cell with vacuum): 89 s to 2.9 min each on 16 vCPUs (Intel Xeon), summing to 9.9 min.", "Together these used 19 vCPU-hours.", "These runs were for 5 cuts of its faces together."]}}